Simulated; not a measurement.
{"formula": "BaIr2Si2", "space_group": "P2_1/c", "property": "dilute substitutional solute", "of": {"solute": "P"}, "method": {"name": "r²SCAN supercell, relaxed in a fixed cell and corrected for its strain", "program": "dft", "known_error": "In pure non-magnetic metals, plain r²SCAN missed 22 measured heats of solution by 0.13 eV on average and up to 0.5, 32 changes of volume by 0.6 Å³ and up to 3.8, with transition metals' the worst, and 18 bindings with a vacancy by 0.07 eV and up to 0.2, and all three heats at saturation were 0.3 to 0.7 eV too high; no compound was checked."}, "notes": ["One atom of P took the place of one of Si or Ir or Ba in a supercell of 60 atoms that repeats every 10.2 Å, and the atoms were relaxed in the fixed cell. Each of five unlike sites was calculated.", "An element's sites are numbered in the order in which the structure lists them.", "The values leave out spin–orbit coupling."], "structure": {"cell": {"a": 7.922, "b": 6.726, "c": 7.725, "beta": 91.83}, "sites": [["Ba", "4e", 0.2345, 0.1175, 0.497], ["Ir", "4e", 0.1377, 0.6671, 0.6705], ["Ir", "4e", 0.3788, 0.6046, 0.3858], ["Si", "4e", 0.0736, 0.5801, 0.3718], ["Si", "4e", 0.4366, 0.6489, 0.6864]], "relaxed_in": "r²SCAN", "starting_structure": "a calculated one from the Materials Project"}, "values": {"replaces": "Si", "site": ["Si", "4e", 0.4366, 0.6489, 0.6864], "heat_of_solution_from_its_element_eV": -2.11, "chemical_potential_of_the_replaced_atom_for_that_heat_from_its_element_eV": -1.85, "heat_of_solution_at_saturation_eV": -0.13, "change_of_volume_Å3_per_solute_atom": -2.4}, "ground_state": {"method": "r²SCAN", "program": "dft", "energy_above_hull_meV_per_atom": 0, "magnetic_order": "none"}, "notes_on_the_results": {"notes": ["Its heat of solution on Si2 is −2.11 eV, counted from black P (space group Cmce; measured enthalpies usually start from red P or else from white P, which lies higher), so dissolving it gives off heat. That is for the growth of the host that favours the solute most, with a chemical potential, counted from the element at 0 K, of −1.85 eV for Si, in equilibrium with solid BaIr₂ (structure by analogy). The heat would be −2.09 eV on Si1, 0.14 eV on Ir1, 0.94 eV on Ir2 and 1.89 eV on Ba, in the growth that favours each. So those differences needn't be site preferences. The P prefers the site of Si2 to that of Ir1 by 3.54 eV where the host is grown poorest in Si, the site of Si2 to that of Ir1 by 0.65 eV where it is poorest in Ir, and the site of Si2 to that of Ir1 by 1.85 eV where it is poorest in Ba. At saturation the heat on Si2 is −0.13 eV, with chemical potentials, counted from the elements at 0 K, of −0.82 eV for P and −0.69 eV for Si, in equilibrium with solid BaIr₂P₂ from Alexandria. That heat depends on how stable solid BaIr₂P₂ really is, for which only a predicted structure was used. With little or no cost even then, it may dissolve far beyond the dilute limit, or form a compound that isn't listed.", "With the P on Si2, relaxing moves the nearest atoms: 4 Ir by 0.05 Å inwards on average. The P stays on the site, and as nearest neighbours has 4 Ir at 2.27 to 2.33 Å. By the cell's stress and the host's bulk modulus, each atom of P would shrink the crystal by 2.4 Å³, or 12% of a mean atom's volume. This state has no moments, and no run started with one on the solute.", "On Si1 the P would change the volume by −2.8 Å³, and has 4 Ir at 2.32 to 2.37 Å and 1 Si at 2.63 Å. On Ir1 it would change the volume by +5.1 Å³, and has 4 Si at 2.25 to 2.59 Å. On Ir2 it would change the volume by +6.0 Å³, and has 4 Si at 2.23 to 2.55 Å and 1 Ir at 2.66 Å. On Ba it would change the volume by −2.8 Å³, ends 1.35 Å off the site, and has 3 Ir at 2.36 to 2.49 Å and 2 Si at 2.73 to 2.79 Å.", "No site between the atoms was calculated. Each cell was relaxed again after the P had been pushed 0.3 Å off its place, so that no symmetry could hold it. That gained no more than 0.02 eV. A lower form may still have been missed. Zero-point motion and the entropy of vibrations are left out."]}, "run_times": {"this_property": ["Choice of a supercell: 2 s on 16 vCPUs (Intel Xeon).", "r²SCAN single point, 13 runs: from 54 s (20 atoms, 432 k-points) to 4.4 min (60 atoms, 144 k-points) on 16 vCPUs (AMD EPYC), summing to 30 min.", "r²SCAN relaxation in a fixed cell, 15 runs (60 atoms, 18 k-points): from 58 s (5 steps) to 2.3 min (11 steps) on 16 vCPUs (AMD EPYC), summing to 19 min.", "Together these used 13 vCPU-hours.", "Its runs, timed or not, include those on the perfect crystal, but not any shared ones behind its elements' energies and its competing phases."]}}